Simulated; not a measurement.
{"reaction": "[TaO(OH)₄(H₂O)]⁻ + C₆H₆O ⇌ [Ta(C₆H₅O)(OH)₅]⁻ + H₂O", "what": "Exchange of hydroxide, oxide or water for C₆H₆O, to give Ta(V) with 1 × phenolate, at a net charge of −1", "ligand": {"name": "phenolate", "as_a_neutral_molecule": "C₆H₆O", "SMILES_without_its_movable_protons,_and_with_its_donors_numbered": "[O-:1]c1ccccc1"}, "about": "An equilibrium in water at 25 °C and infinite dilution, of the sort that decides what wet etches, cleans and polishes dissolve and keep in solution. A complex here has one central atom, and is given in its lowest form found, with whatever number of bound waters that has. Ions and ligands are crossed to fill series, so many of these species would really precipitate, polymerise or react further, or form too slowly to be seen, and none of that is considered.", "series": ["Exchange of hydroxide, oxide or water for C₆H₆O, to give M(V) with 1 × phenolate, at a net charge of −1", "Exchange of hydroxide, oxide or water for L, with a charge of 0, to give Ta(V) with 1 × L, at a net charge of −1", "Exchange of hydroxide, oxide or water for C₆H₆O, to give Ta(V) with n × phenolate, at a net charge of −1", "Exchange of hydroxide, oxide or water for C₆H₆O, to give Ta(V) with 1 × phenolate, at a net charge of q"], "method": {"solvent": "There are two models of the water, both inside a continuum. The fuller one gives each solute 12 explicit outer waters, beyond any that are bound to its centre. The other has no outer waters. The continuum has no hydrogen bonds, and hydrates small or highly charged ions too weakly, so without outer waters a reaction that neutralises charge is often too favourable by many powers of ten.", "structures": "The learned potential OrbMol-v2, with a cheap continuum and corrections from DFT, searched the number of bound waters, the donors, the protons' places, the shape and the conformation. The lowest forms were then relaxed in B3LYP-D4 by PySCF, in C-PCM water with SMD's radii, with def2-SVP on H to F, def2-TZVP on heavier atoms (less the main groups' f functions), and diffuse functions on N, chalcogens and halogens. They were ranked by their free energy in ωB97M-V, the main method, less 8 kJ/mol for each bound water, which is our estimate of its gain from outer waters. The lowest was given outer waters, as were any close second and any likely form with one or two more bound waters, which may last only among outer ones. The lowest of those was then taken, by that method and the potential's vibrations, or by DFT's own where those were in doubt. It's used in every method. The model with no outer waters uses the form from which that cluster was begun, which needn't be its own lowest. Except under its clusters, a species is described below as it is with no outer waters.", "outer_waters": "The learned potential searched about 250 arrangements of the outer waters on that form, and B3LYP-D4 relaxed the whole of the likeliest cluster in which the solute keeps its protons and ligands. Its vibrations are from one-sided differences of DFT's forces, less the potential's estimate of their anharmonic error. A solute X has the chemical potential of X(H₂O)₁₂, less that of (H₂O)₁₂ at a twelfth of the liquid's concentration. One minimum so stands for the liquid's many arrangements. Bound waters may come off as it relaxes, which leaves more than 12 outer ones, and those further ones are subtracted at water's own chemical potential. The solute's conformation isn't searched again among the waters, so it may keep an inner hydrogen bond that they would really open. A free ligand, or an ion with only water's ligands, usually has the mean of two or three independent searches. Any CCSD(T) value with outer waters is ωB97M-V's, plus what CCSD(T) changes in the reaction without them, in which each proton is for this counted as H₃O⁺ less H₂O. There is none if a species has another form among the waters.", "free_energies": "All methods share the terms for nuclear motion: a rigid rotor with B3LYP-D4's unscaled harmonic vibrations, from differences of its forces, with Grimme's free-rotor entropy for modes under about 100 cm⁻¹. Small imaginary wavenumbers, which waters' nearly free turns often give, count as real. The terms include the spin's multiplicity and the symmetry number, which for a complex and its clusters is that of its donors on the nearest ideal polyhedron, halved if it's chiral and its ligand isn't. A linear complex has the whole molecule's, if that is larger. Other forms, conformers and orbital degeneracy aren't counted. Solutes are at 1 mol/L, and water is the pure liquid.", "stand_ins": "So it searched again, with a closed-shell element standing in for the centre, for the forms and outer waters of [TaO(OH)₄(H₂O)]⁻, and for the forms and outer waters of [Ta(C₆H₅O)(OH)₅]⁻. DFT relaxed both results with the real element, and the second was taken if it was clearly lower or a new form.", "energies": "Final energies are single points by PySCF, in the def2-TZVPD basis with density fitting, in SMD's continuum of water at 25 °C, with SMD18's radii for Br and I and at least 2 Å for each metal. Elements past Kr have def2's scalar-relativistic core potentials, and there is no other relativity, no spin–orbit coupling and no counterpoise correction. The second continuum is C-PCM, with 1.2 times the van der Waals radii (1.32 Å for H, and at least 2.4 Å for metals) and no surface tensions. The values in a vacuum are on the same structures. There most ions with two or more negative charges don't bind their last electrons, which only the basis holds in. CCSD(T) is a composite estimate of its basis limit in a vacuum, with ωB97M-V's solvation energy added: Hartree–Fock in quadruple zeta, MP2's correlation extrapolated from triple and quadruple zeta (both by PySCF), and Psi4's DLPNO-CCSD(T) less its local MP2 in triple zeta, with its normal cut-offs, but for a tight one on pairs and looser ones on triples. The bases are jun-cc-pV(n+d)Z for H, B to F and Al to Cl, cc-pwCVnZ for the d block, and aug-cc-pwCVnZ less its highest diffuse shell for the heavier p block, with core potentials from Cu on. The d block's outer cores and the heavier p block's d shells are correlated, and other cores are frozen. On 14 small reactions of ours, the local approximation was 0.014 eV (0.6% of their mean size) from canonical CCSD(T) on average, and at most 0.04 eV (3%), and bound every complex a little too weakly. The local approximation can err more for a metal's oxo ions than for other species. On seven such reactions it was within 0.04 eV of canonical CCSD(T) for four, and off by 1.0, 2.2 and 2.3 powers of ten for the rest, the last being for HMnO₄'s pKa with no outer waters, which it puts at −2.0 against the canonical −4.3 (about 50% off).", "water": "With outer waters, a water molecule's chemical potential is the step from (H₂O)₁₂ to (H₂O)₁₃, by the means of about 16 searches of each. Without them, it's that of one molecule in the continuum, at 55.34 mol/L.", "properties": "Charges, spins and Wiberg's bond orders are of ωB97M-V's orbitals in SMD, in intrinsic atomic orbitals that are built on the free atoms' Hartree–Fock orbitals. The frontier levels are that calculation's too, where the lowest empty one is often a diffuse state, and the dipole is about the centre of mass.", "tests": "Of 464 species that were searched again with twice the starts, 13 came out over 14 kJ/mol lower with outer waters, which is 2.5 powers of ten in a constant, and 13 as much higher. The largest fall was 25 kJ/mol. Of 925 searches of outer waters on ions that had several, 1 ended over 25 kJ/mol above their middle one, or the lower of two. Such a stray is left out, but wouldn't be noticed in a complex with a ligand, which nearly always has only one. In 189 reactions with no outer waters, ωB97M-V/def2-QZVPPD was 2.9 kJ/mol from the main method on average (4.2% of their free energies' mean size). In 189 reactions with no outer waters, ωB97M-V by Psi4 was 0.9 kJ/mol from the main method on average (1.3% of their free energies' mean size).", "runs": "The runs below include those on rival forms, whose warnings needn't apply to the forms that are used."}, "results": [{"model": "with 12 outer waters", "equation": "[TaO(OH)₄(H₂O)]⁻ + C₆H₆O ⇌ [Ta(C₆H₅O)(OH)₅]⁻ + H₂O", "known_error": "We found too few measured constants of this sort to check it. As a rough guide, this is the check of our binding constants. Against 553 binding constants that were measured, or follow from measured constants, ωB97M-V's values with 12 outer waters were 2.5 powers of ten off on average (50% of their mean size), with a mean error of +1.8.", "scatter": "Independent searches of one solute's outer waters scatter by about 6 kJ/mol, which here is a standard deviation of about 1.4 in the value.", "log₁₀ K of exchange": {"ωB97M-V": 3.3, "PBE0-D3(BJ)": 3.0, "r²SCAN-D4": 3.5}}, {"model": "with no outer waters", "equation": "[TaO(OH)₄(H₂O)]⁻ + C₆H₆O ⇌ [Ta(C₆H₅O)(OH)₅]⁻ + H₂O", "known_error": "We found too few measured constants of this sort to check it. As a rough guide, this is the check of our binding constants. Against 553 binding constants that were measured, or follow from measured constants, ωB97M-V's values with no outer waters were 9.3 powers of ten off on average (185% of their mean size), with a mean error of +9.3.", "log₁₀ K of exchange": {"PBE0-D3(BJ)": 1.6, "r²SCAN-D4": 2.0, "LC-ωPBE-D3(BJ)": 2.1}, "in_another_continuum": {"ωB97M-V in C-PCM": 3.3}}], "free_energy's_parts_kJ_per_mol": {"ωB97M-V energy in a vacuum": -119.9, "ωB97M-V SMD solvation": 90.6, "B3LYP-D4 nuclear motion, with spin and symmetry": 20.7, "total with no outer waters": -8.6, "ωB97M-V change to the model with outer waters": -10.1, "total with 12 outer waters": -18.7}, "species": [{"species": "[TaO(OH)₄(H₂O)]⁻", "spin": "singlet", "coordination_number": 6, "shape": "distorted octahedral", "opposite_each_other": ["H₂O and O", "OH and OH", "OH and OH"], "bonds_to_the_centre": [{"donor": "O", "B3LYP-D4_lengths_Å": [1.787], "ωB97M-V_bond_orders": [1.6]}, {"donor": "OH", "B3LYP-D4_lengths_Å": [1.994, 2.007, 2.034, 2.035], "ωB97M-V_bond_orders": [0.76, 0.73, 0.65, 0.65]}, {"donor": "H₂O", "B3LYP-D4_lengths_Å": [2.523], "ωB97M-V_bond_orders": [0.16]}], "ωB97M-V_charges_e": {"Ta": 1.88, "H₂O": 0.1, "OH, on average": -0.53, "O": -0.88}, "most_positive_proton": {"on": "O", "ωB97M-V_charge_e": 0.424, "B3LYP-D4_bond_length_Å": 0.97}, "ωB97M-V_levels_eV": {"highest filled": -10.027, "lowest empty": 0.773}, "ωB97M-V_dipole_D": 13.28, "ωB97M-V_SMD_solvation_energy_kJ_per_mol": -378.6, "CCSD_T1_diagnostic": 0.0188, "B3LYP-D4_zero_point_energy_kJ_per_mol": 201.5, "symmetry_number": 4, "searched": {"relaxations by the learned potential": 528, "constitutions ranked by DFT": 20, "forms that DFT began to relax": 14}, "other_forms": [{"form": "[Ta(OH)₆]⁻", "spin": "singlet", "shape": "octahedral", "donors": {"OH": 6}, "free_energy_above_it_with_no_outer_waters_kJ_per_mol": {"ωB97M-V": -2.2, "PBE0-D3(BJ)": 0.2, "r²SCAN-D4": -2.7, "LC-ωPBE-D3(BJ)": -3.8}}, {"form": "[TaO(OH)₄]⁻", "spin": "singlet", "shape": "trigonal bipyramidal", "donors": {"OH": 4, "O": 1}, "free_energy_above_it_with_no_outer_waters_kJ_per_mol": {"ωB97M-V": -0.4, "PBE0-D3(BJ)": -6.9, "r²SCAN-D4": -1.3, "LC-ωPBE-D3(BJ)": -3.8}}], "forms_compared_with_outer_waters": {"about": "Each is from its own search, and as DFT left it. Their free energies are by ωB97M-V and the learned potential's vibrations, and are unsure by about 10 kJ/mol. ", "forms": [{"form": "[TaO(OH)₄(H₂O)]⁻", "spin": "singlet", "shape": "octahedral", "donors": {"H₂O": 1, "OH": 4, "O": 1}, "free_energy_kJ_per_mol": 0}, {"form": "[Ta(OH)₆]⁻", "spin": "singlet", "shape": "octahedral", "donors": {"OH": 6}, "free_energy_kJ_per_mol": 18}]}, "its_clusters_with_outer_waters": [{"hydrogen_bonds_given_to_the_outer_waters": 6, "hydrogen_bonds_taken_from_them": 7, "ωB97M-V_charge_on_them_e": -0.27, "B3LYP-D4_bonds_to_the_centre_Å": {"O": [1.789], "OH": [1.971, 2.011, 2.039, 2.081], "H₂O": [2.426]}, "ωB97M-V_chemical_potential_less_that_with_no_outer_waters_kJ_per_mol": -10.8}, {"hydrogen_bonds_given_to_the_outer_waters": 4, "hydrogen_bonds_taken_from_them": 7, "ωB97M-V_charge_on_them_e": -0.29, "B3LYP-D4_bonds_to_the_centre_Å": {"O": [1.802], "OH": [1.969, 2.004, 2.025, 2.089], "H₂O": [2.365]}, "ωB97M-V_chemical_potential_less_that_with_no_outer_waters_kJ_per_mol": -11.0}]}, {"species": "C₆H₆O", "spin": "singlet", "most_positive_proton": {"on": "O", "ωB97M-V_charge_e": 0.419, "B3LYP-D4_bond_length_Å": 0.97}, "ωB97M-V_most_negative_donor's_charge_e": -0.57, "ωB97M-V_levels_eV": {"highest filled": -8.625, "lowest empty": 1.173}, "ωB97M-V_dipole_D": 1.96, "ωB97M-V_SMD_solvation_energy_kJ_per_mol": -23.2, "CCSD_T1_diagnostic": 0.0111, "B3LYP-D4_zero_point_energy_kJ_per_mol": 273.9, "symmetry_number": 1, "searched": {"relaxations by the learned potential": 132, "constitutions ranked by DFT": 1, "forms that DFT began to relax": 1}, "its_clusters_with_outer_waters": [{"hydrogen_bonds_given_to_the_outer_waters": 1, "hydrogen_bonds_taken_from_them": 2, "ωB97M-V_charge_on_them_e": 0.02, "ωB97M-V_chemical_potential_less_that_with_no_outer_waters_kJ_per_mol": 15.0}, {"hydrogen_bonds_given_to_the_outer_waters": 1, "hydrogen_bonds_taken_from_them": 2, "ωB97M-V_charge_on_them_e": 0.0, "ωB97M-V_chemical_potential_less_that_with_no_outer_waters_kJ_per_mol": 13.9}, {"hydrogen_bonds_given_to_the_outer_waters": 1, "hydrogen_bonds_taken_from_them": 2, "ωB97M-V_charge_on_them_e": 0.0, "ωB97M-V_chemical_potential_less_that_with_no_outer_waters_kJ_per_mol": 15.1}]}, {"species": "[Ta(C₆H₅O)(OH)₅]⁻", "spin": "singlet", "coordination_number": 6, "shape": "octahedral", "opposite_each_other": ["OH and OH", "OH and OH", "OH and phenolic O of C₆H₅O"], "bonds_to_the_centre": [{"donor": "phenolic O of C₆H₅O", "B3LYP-D4_lengths_Å": [2.0], "ωB97M-V_bond_orders": [0.69]}, {"donor": "OH", "B3LYP-D4_lengths_Å": [1.975, 1.994, 2.002, 2.012, 2.029], "ωB97M-V_bond_orders": [0.8, 0.78, 0.76, 0.72, 0.69]}], "ωB97M-V_charges_e": {"Ta": 1.97, "C₆H₅O": -0.52, "OH, on average": -0.49}, "most_positive_proton": {"on": "O", "ωB97M-V_charge_e": 0.401, "B3LYP-D4_bond_length_Å": 0.968}, "ωB97M-V_levels_eV": {"highest filled": -8.318, "lowest empty": 0.855}, "ωB97M-V_dipole_D": 7.73, "ωB97M-V_SMD_solvation_energy_kJ_per_mol": -280.5, "CCSD_T1_diagnostic": 0.0164, "B3LYP-D4_zero_point_energy_kJ_per_mol": 413.5, "symmetry_number": 4, "searched": {"relaxations by the learned potential": 352, "constitutions ranked by DFT": 25, "forms that DFT began to relax": 18}, "other_forms": [{"form": "[TaO(C₆H₅O)(OH)₃]⁻", "spin": "singlet", "shape": "square pyramidal", "donors": {"phenolic O of C₆H₅O": 1, "OH": 3, "O": 1}, "free_energy_above_it_with_no_outer_waters_kJ_per_mol": {"ωB97M-V": 4.0, "PBE0-D3(BJ)": -3.3, "r²SCAN-D4": 5.6, "LC-ωPBE-D3(BJ)": 2.2}}], "B3LYP-D4_harmonic_wavenumbers_cm⁻¹": "26 47 64 91 125 138 168 179 189 210 223 244 264 282 293 314 326 339 346 426 474 479 491 497 502 529 576 592 606 625 631 650 657 678 709 783 844 886 923 996 1006 1018 1039 1084 1148 1161 1299 1307 1356 1475 1511 1623 1643 3172 3178 3190 3197 3207 3812 3814 3817 3822 3825", "B3LYP-D4_atoms_Å": "Ta 0.000 0.000 0.000; O -0.074 1.765 -0.937; C -0.737 2.926 -1.030; C -0.672 3.663 -2.229; C -1.352 4.876 -2.347; C -2.107 5.379 -1.279; C -2.171 4.649 -0.087; C -1.496 3.432 0.045; H -0.083 3.266 -3.059; H -1.293 5.435 -3.286; H -2.638 6.328 -1.377; H -2.756 5.029 0.756; H -1.546 2.866 0.976; O 1.997 -0.085 -0.344; O -2.000 0.086 -0.030; O 0.394 1.005 1.698; O -0.171 -1.554 1.207; O -0.023 -1.154 -1.626; H 2.536 0.414 0.286; H -2.459 0.761 -0.549; H 0.604 1.946 1.614; H -0.316 -1.447 2.157; H 0.809 -1.445 -2.026", "its_clusters_with_outer_waters": [{"hydrogen_bonds_given_to_the_outer_waters": 5, "hydrogen_bonds_taken_from_them": 5, "ωB97M-V_charge_on_them_e": -0.11, "B3LYP-D4_bonds_to_the_centre_Å": {"phenolic O of C₆H₅O": [2.072], "OH": [1.933, 1.961, 1.989, 2.027, 2.046]}, "ωB97M-V_chemical_potential_less_that_with_no_outer_waters_kJ_per_mol": -15.3}], "the_first_cluster's_B3LYP-D4_atoms_Å": "Ta 0.000 0.000 0.000; O 0.117 1.750 -1.104; C -0.344 3.008 -1.018; C 0.373 4.057 -1.630; C -0.084 5.375 -1.542; C -1.262 5.679 -0.848; C -1.978 4.640 -0.243; C -1.531 3.319 -0.322; H 1.298 3.831 -2.162; H 0.491 6.172 -2.021; H -1.615 6.710 -0.781; H -2.899 4.859 0.304; H -2.091 2.518 0.158; O 2.045 0.019 -0.061; O -1.955 0.030 -0.366; O 0.032 1.160 1.582; O -0.173 -1.525 1.176; O 0.182 -1.136 -1.669; H 2.473 0.902 0.052; H -2.312 0.490 -1.161; H 0.456 2.045 1.643; H -0.232 -1.517 2.165; H 1.059 -1.405 -1.982; O -3.619 0.516 1.686; H -3.006 0.322 0.924; H -4.295 -0.177 1.645; O -2.304 0.490 4.073; H -2.976 0.334 4.753; H -2.801 0.491 3.213; O 3.403 2.405 0.281; H 3.663 2.666 -0.636; H 4.192 1.995 0.709; O 3.602 -1.150 1.787; H 2.970 -0.805 1.098; H 3.933 -1.988 1.430; O 3.925 3.001 -2.352; H 3.170 2.495 -2.749; H 3.743 3.929 -2.562; O 3.057 -0.910 -2.328; H 4.009 -1.088 -2.306; H 2.812 -0.581 -1.416; O 5.344 0.978 1.633; H 4.799 0.154 1.702; H 6.115 0.727 1.102; O 1.411 3.591 1.712; H 2.174 3.245 1.186; H 0.942 4.181 1.101; O -2.845 1.248 -2.720; H -2.647 2.187 -2.581; H -2.078 0.900 -3.241; O 1.856 1.437 -3.259; H 2.317 0.585 -3.087; H 1.254 1.538 -2.484; O -0.710 0.041 -3.952; H 0.044 0.644 -4.082; H -0.445 -0.451 -3.130; O -0.380 -1.426 3.881; H -0.734 -2.253 4.243; H -1.104 -0.759 4.005"}], "run_times": ["a search by a learned potential (OrbMol-v2, with a cheap continuum), with single points by B3LYP-D4 in C-PCM water in PySCF, 3 runs (3 to 13 atoms): 18 to 106 s each on 8 vCPUs (AMD EPYC).", "relaxation of the likeliest forms by B3LYP-D4 in C-PCM water, in PySCF, 5 runs (13 to 26 atoms): 68 to 1,144 s each on 8 vCPUs (AMD EPYC, Intel Xeon).", "a search by a learned potential (OrbMol-v2, with a cheap continuum), with single points and forces by B3LYP-D4 in C-PCM water in PySCF, 2 runs (16 to 26 atoms): 181 to 729 s each on 8 vCPUs (AMD EPYC, Intel Xeon).", "a search by a learned potential (OrbMol-v2, with a cheap continuum and a closed-shell stand-in for the centre), with single points by B3LYP-D4 in C-PCM water in PySCF (13 atoms): 87 s on 8 vCPUs (AMD EPYC).", "a search by a learned potential (OrbMol-v2, with a cheap continuum and a closed-shell stand-in for the centre), with single points and forces by B3LYP-D4 in C-PCM water in PySCF, 2 runs (16 to 26 atoms): 122 to 722 s each on 8 vCPUs (AMD EPYC).", "relaxation of the likeliest forms by B3LYP-D4 in C-PCM water, in PySCF, 3 runs (3 to 13 atoms): 17 to 45 s each on 4 vCPUs (AMD EPYC).", "vibrations by B3LYP-D4 in C-PCM water, in PySCF, 3 runs (3 to 13 atoms): 5 to 254 s each on 4 vCPUs (AMD EPYC, Intel Xeon).", "def2-TZVPD single points in PySCF, in four functionals in SMD water, and in ωB97M-V also in C-PCM and a vacuum, 13 runs (3 to 23 atoms): 11 to 1,171 s each on 4 vCPUs (AMD EPYC, Intel Xeon).", "vibrations by B3LYP-D4 in C-PCM water, in PySCF, 4 runs (13 to 23 atoms): 173 to 517 s each on 16 vCPUs (AMD EPYC, Intel Xeon).", "a search for forms with more bound waters by a learned potential (OrbMol-v2, with a cheap continuum), with single points by B3LYP-D4 in C-PCM water in PySCF, 2 runs (16 to 26 atoms): 44 to 138 s each on 8 vCPUs (AMD EPYC).", "a search of outer waters by a learned potential (OrbMol-v2, with a cheap continuum), 8 runs (49 to 59 atoms): 500 to 1,020 s each on 32 vCPUs (AMD EPYC, Intel Xeon).", "relaxation with outer waters by B3LYP-D4 in C-PCM water, in PySCF, 13 runs (49 to 59 atoms): 419 to 1,377 s each on 16 vCPUs (AMD EPYC, Intel Xeon).", "a search of outer waters by a learned potential (OrbMol-v2, with a cheap continuum), with a closed-shell stand-in for the centre, 5 runs (49 to 59 atoms): 1,105 to 1,627 s each on 32 vCPUs (AMD EPYC).", "def2-TZVPD single points in PySCF, in three functionals in SMD water, 7 runs (49 atoms): 775 to 1,106 s each on 16 vCPUs (AMD EPYC, Intel Xeon).", "vibrations with outer waters by B3LYP-D4 in C-PCM water, in PySCF, 10 runs (49 to 59 atoms): 1,273 to 3,262 s each on 32 vCPUs (AMD EPYC).", "def2-TZVPD single points in PySCF, in three functionals in SMD water (59 atoms): 1,103 s on 32 vCPUs (Intel Xeon)."]}